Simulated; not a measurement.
{"material": "amorphous SiO₂/largely crystalline HfO₂ with an oxide layer of 50% La and 50% U", "family": "dipole layers between amorphous silica and largely crystalline hafnia", "design": {"dopant": "U", "codopant": "La", "share": 50}, "added_cations_1e14_per_cm2": {"La": 3.63, "U": 3.63}, "method": "Learned potentials made this structure. NEP89 quenched the two films, and PET-MAD relaxed them, and then, with every mass set to 25 u, melted the middle of the stack at 5000 K, held it at 3200 K for 4.5 ps, cooled it to 1400 K in 9 ps and then to 100 K, and relaxed it. r²SCAN at 500 eV (PAW, Γ point, dipole correction) then relaxed it for up to 12 steps, towards 0.12 eV/Å. Atoms tagged 0 stayed where the potentials put them, and those tagged 2 moved as one body. The undoped stacks' and crystalline oxides' values were calculated beforehand in the DFT code, with the same PAW files. A threshold shift is the vacuum step of a blank, which is the same stack with a layer of HfO₂, less this stack's.", "check_against_measurements": "This method missed its check: for six elements, differences between mean shifts were 0.32 V off, where 0.25 was allowed and predicting no change gives 0.44. That supports a large change's direction, and not its size. The other quantities are unchecked. No measured shift was compared for U.", "limits": "There is no silicon channel, gate metal or fixed charge, and the layer was put at the interface by hand. The potentials have no explicit long-range electrostatics. PET-MAD's energies favour large dipoles more than r²SCAN's do, so it probably exaggerates differences between layers. The slab's free faces can set its gap. The melt's height is fixed by an assumed volume for each oxide, which the added thickness mostly repeats.", "note": "This is one small glass. Its step scatters from glass to glass by 0.6 to 1.2 V, depending on the layer, so only the mean of many is a prediction. A state's shares are as the DFT code divides it among the atoms, and another division would give other shares.", "zero_of_the_shifts": "The blank only adds HfO₂ to HfO₂, which should shift nothing, yet its vacuum step lies 0.26 ± 0.05 V from that of the stack with no layer, for an unknown cause. So the zero of these shifts is unsure by about that much, and those from the blank were mostly more negative than the measured ones.", "threshold_shift_of_all_cells_V": {"mean": -0.339, "standard_error": 0.064, "cells": 125, "mean_from_the_stack_with_no_layer": -0.081}, "r2SCAN": {"vacuum_step_hafnia_less_silica_eV": -1.284, "slab_gap_eV": 0.411, "highest_filled_state_shares": {"O": 0.93, "Si": 0.07, "Hf": 0.0, "U": 0.0, "La": 0.0}, "lowest_empty_state_shares": {"O": 0.09, "Si": 0.0, "Hf": 0.0, "U": 0.91, "La": 0.0}, "threshold_shift_V": 0.23, "largest_force_left_eV_per_angstrom": 0.252, "dopants": {"La": {"effective_coordination_number": 5.62, "oxygen_bond_angstrom": 2.411, "share_of_its_oxygens_on_Si": 0.15, "share_of_its_oxygens_on_Hf": 0.6}, "U": {"effective_coordination_number": 4.79, "oxygen_bond_angstrom": 2.035, "share_of_its_oxygens_on_Si": 0.15, "share_of_its_oxygens_on_Hf": 0.55}}, "Si_O_Si_bridges": 45, "oxygens_on_one_Si": 7, "O_O_bonds": 0}, "structure_from_the_learned_potentials": {"cell_angstrom": [10.5, 10.5, 30.0], "elements": "O Si O O O Si Si Si Si O O Si O O Si O O Si O O O Si O O O O O Si Si Si O O O O O Si O Si O Si O O O Si Si O O O Si Si O O Si O Si O O O O O O Si O O Si O O O O O O Si Hf O O Hf O Hf O Hf O O Hf O Hf O O O O O Hf Hf Hf O O Hf O O O Hf O Hf O Hf O O O O Hf Hf Hf Hf O Hf O O O Hf O O O O O Hf O Hf O O O O Hf O O O O Hf O O O O O Hf O O O O O O O O O O O U La O La U O U O O O U O O La O O La", "tags": "00010110100001111010110111100011010001011100000110011110100001100101011122221121112222111111222122112222111122111222211221212211111221112122221111111111111111111111111111", "positions_angstrom": [[9.705, 2.914, 5.322], [5.353, 4.503, 6.733], [2.316, 9.972, 5.847], [6.079, 3.968, 10.723], [0.91, 6.389, 7.663], [0.731, 6.535, 14.837], [4.979, 0.218, 11.913], [0.956, 6.766, 6.064], [1.346, 7.262, 11.834], [6.154, 0.969, 7.929], [7.594, 1.298, 5.761], [10.492, 2.656, 8.473], [0.578, 3.699, 7.377], [6.062, 8.906, 8.652], [4.865, 2.811, 10.897], [1.528, 7.157, 10.128], [1.914, 10.242, 10.454], [9.18, 1.547, 6.099], [4.981, 10.309, 10.36], [6.654, 5.392, 6.354], [0.993, 3.878, 11.737], [2.072, 10.055, 12.068], [1.204, 1.643, 8.851], [0.786, 0.234, 12.832], [0.105, 7.864, 15.561], [6.572, 6.441, 20.279], [8.907, 4.669, 11.893], [7.882, 5.614, 7.359], [3.874, 9.891, 6.384], [2.011, 6.292, 8.849], [0.64, 6.621, 13.228], [6.391, 6.374, 9.903], [5.508, 2.968, 6.216], [2.603, 5.955, 11.993], [10.183, 0.298, 5.75], [0.75, 9.684, 6.313], [4.953, 0.424, 5.681], [7.024, 7.842, 9.169], [9.308, 1.839, 7.698], [2.353, 4.582, 11.171], [9.873, 10.262, 9.95], [3.602, 3.606, 11.5], [0.666, 5.363, 5.241], [6.073, 1.426, 6.363], [3.725, 6.947, 6.546], [9.153, 5.271, 6.515], [5.13, 4.514, 8.354], [2.234, 4.811, 9.548], [9.96, 3.46, 11.46], [10.303, 4.247, 6.056], [4.221, 5.457, 6.089], [9.846, 3.207, 9.861], [0.85, 0.078, 9.291], [8.767, 10.064, 12.226], [6.307, 4.824, 9.373], [3.804, 10.355, 7.948], [9.568, 2.188, 12.428], [2.442, 7.147, 5.61], [4.506, 8.368, 6.309], [0.769, 9.697, 7.946], [0.193, 8.203, 5.847], [9.303, 9.127, 10.975], [6.107, 0.261, 17.619], [7.91, 7.113, 8.01], [4.909, 0.551, 8.898], [2.294, 8.491, 12.401], [7.689, 4.542, 8.581], [4.498, 2.073, 9.51], [3.37, 6.848, 8.142], [3.465, 0.243, 12.526], [8.039, 8.205, 10.454], [9.718, 0.653, 13.042], [0.944, 6.692, 24.321], [0.935, 2.69, 22.753], [0.943, 5.215, 22.937], [4.442, 1.438, 24.333], [10.401, 5.228, 15.324], [4.657, 10.004, 16.39], [2.693, 5.542, 24.753], [0.89, 2.74, 20.59], [5.672, 6.938, 12.437], [0.305, 6.448, 17.931], [6.191, 4.102, 23.227], [6.193, 0.29, 24.759], [0.94, 1.435, 24.333], [7.939, 10.469, 22.939], [6.18, 3.937, 21.109], [1.176, 1.006, 19.544], [2.546, 9.062, 20.979], [9.702, 6.688, 20.808], [4.831, 2.873, 16.836], [4.566, 2.82, 20.241], [7.942, 6.691, 24.324], [4.438, 7.939, 22.745], [0.942, 10.47, 22.931], [2.64, 10.104, 19.094], [2.69, 2.732, 24.707], [7.937, 2.692, 22.747], [9.581, 1.549, 20.902], [9.764, 8.129, 17.276], [6.194, 7.981, 24.701], [7.941, 1.44, 24.331], [4.442, 10.466, 22.944], [2.692, 4.1, 23.231], [9.74, 4.009, 21.092], [3.489, 3.133, 18.36], [8.331, 1.559, 18.751], [4.187, 4.47, 15.945], [6.191, 9.353, 23.229], [9.691, 9.356, 23.217], [9.72, 0.107, 19.522], [9.88, 5.344, 19.332], [4.49, 8.98, 18.981], [4.442, 6.686, 24.328], [2.685, 7.984, 24.698], [9.684, 2.736, 24.709], [7.937, 7.941, 22.738], [0.906, 7.824, 20.645], [0.623, 8.952, 18.943], [9.693, 5.546, 24.751], [4.441, 5.215, 22.938], [4.051, 0.895, 19.8], [9.692, 7.987, 24.688], [5.944, 10.306, 19.598], [4.438, 2.688, 22.748], [2.69, 9.352, 23.223], [6.331, 1.473, 20.628], [8.387, 6.983, 18.539], [7.9, 9.495, 19.327], [8.255, 4.267, 18.996], [7.99, 7.916, 20.578], [9.693, 0.292, 24.749], [6.192, 5.54, 24.752], [9.702, 9.224, 21.11], [2.114, 6.437, 19.996], [7.9, 2.764, 20.511], [2.687, 0.29, 24.752], [6.209, 8.97, 21.136], [7.941, 5.219, 22.936], [0.944, 7.941, 22.735], [6.188, 2.732, 24.702], [9.69, 4.104, 23.232], [5.87, 3.427, 18.624], [5.174, 8.357, 15.237], [10.387, 8.126, 11.536], [6.491, 0.143, 15.144], [5.474, 1.782, 11.983], [2.754, 3.54, 21.047], [7.02, 5.348, 16.563], [9.018, 0.504, 14.488], [6.66, 4.886, 13.633], [8.052, 7.414, 13.525], [9.498, 2.419, 16.317], [7.185, 9.082, 14.294], [8.53, 4.154, 15.072], [9.634, 10.254, 17.394], [2.397, 5.17, 17.675], [7.253, 5.996, 12.153], [0.756, 3.929, 18.978], [8.173, 1.074, 16.672], [6.902, 2.56, 16.172], [5.978, 9.728, 12.714], [4.661, 6.044, 18.405], [6.601, 5.501, 18.429], [8.046, 8.636, 16.044], [2.266, 6.391, 15.407], [4.262, 6.226, 14.38], [4.202, 1.318, 15.843], [2.85, 9.88, 17.177], [4.296, 7.214, 20.524]]}, "structure_after_r2SCAN": {"cell_angstrom": [10.5, 10.5, 30.0], "elements": "O Si O O O Si Si Si Si O O Si O O Si O O Si O O O Si O O O O O Si Si Si O O O O O Si O Si O Si O O O Si Si O O O Si Si O O Si O Si O O O O O O Si O O Si O O O O O O Si Hf O O Hf O Hf O Hf O O Hf O Hf O O O O O Hf Hf Hf O O Hf O O O Hf O Hf O Hf O O O O Hf Hf Hf Hf O Hf O O O Hf O O O O O Hf O Hf O O O O Hf O O O O Hf O O O O O Hf O O O O O O O O O O O U La O La U O U O O O U O O La O O La", "tags": "00010110100001111010110111100011010001011100000110011110100001100101011122221121112222111111222122112222111122111222211221212211111221112122221111111111111111111111111111", "positions_angstrom": [[9.705, 2.914, 5.322], [5.353, 4.503, 6.733], [2.316, 9.972, 5.847], [6.085, 3.997, 10.717], [0.91, 6.389, 7.663], [0.829, 6.999, 14.847], [5.028, 0.251, 11.889], [0.956, 6.766, 6.064], [1.324, 7.268, 11.82], [6.154, 0.969, 7.929], [7.594, 1.298, 5.761], [10.492, 2.656, 8.473], [0.578, 3.699, 7.377], [6.051, 8.935, 8.604], [4.877, 2.839, 10.885], [1.517, 7.158, 10.126], [1.976, 10.224, 10.41], [9.18, 1.547, 6.099], [4.997, 10.312, 10.351], [6.654, 5.392, 6.354], [0.998, 3.937, 11.738], [2.13, 10.073, 12.022], [1.204, 1.643, 8.851], [0.852, 0.301, 12.733], [0.348, 8.487, 15.311], [6.991, 7.174, 20.024], [8.949, 4.755, 11.93], [7.882, 5.614, 7.359], [3.874, 9.891, 6.384], [2.011, 6.292, 8.849], [0.631, 6.674, 13.27], [6.372, 6.4, 9.842], [5.508, 2.968, 6.216], [2.602, 5.99, 11.997], [10.183, 0.298, 5.75], [0.75, 9.684, 6.313], [4.953, 0.424, 5.681], [7.0, 7.866, 9.115], [9.308, 1.839, 7.698], [2.369, 4.607, 11.171], [9.912, 10.266, 9.942], [3.615, 3.633, 11.496], [0.666, 5.363, 5.241], [6.073, 1.426, 6.363], [3.725, 6.947, 6.546], [9.153, 5.271, 6.515], [5.13, 4.514, 8.354], [2.252, 4.823, 9.552], [9.967, 3.55, 11.41], [10.303, 4.247, 6.056], [4.221, 5.457, 6.089], [9.861, 3.312, 9.815], [0.887, 0.078, 9.276], [8.82, 10.088, 12.187], [6.305, 4.826, 9.359], [3.804, 10.355, 7.948], [9.583, 2.214, 12.255], [2.442, 7.147, 5.61], [4.506, 8.368, 6.309], [0.769, 9.697, 7.946], [0.193, 8.203, 5.847], [9.314, 9.133, 10.936], [6.672, 0.847, 17.291], [7.91, 7.113, 8.01], [4.909, 0.551, 8.898], [2.27, 8.503, 12.388], [7.689, 4.542, 8.581], [4.498, 2.078, 9.515], [3.37, 6.848, 8.142], [3.526, 0.215, 12.524], [8.013, 8.228, 10.43], [9.798, 0.733, 12.905], [1.387, 7.459, 23.972], [1.379, 3.456, 22.404], [1.387, 5.982, 22.588], [4.885, 2.205, 23.984], [10.419, 5.954, 15.692], [4.982, 10.34, 16.387], [3.137, 6.308, 24.404], [1.321, 3.473, 20.253], [5.743, 7.176, 12.189], [0.847, 7.37, 17.983], [6.635, 4.868, 22.878], [6.637, 1.056, 24.41], [1.384, 2.202, 23.984], [8.383, 11.235, 22.59], [6.628, 4.696, 20.685], [1.605, 1.781, 19.152], [2.982, 9.817, 20.566], [10.137, 7.388, 20.536], [5.145, 3.433, 16.602], [4.976, 3.483, 20.0], [8.386, 7.458, 23.974], [4.882, 8.705, 22.396], [1.385, 11.237, 22.582], [3.01, 10.859, 18.767], [3.134, 3.498, 24.358], [8.38, 3.458, 22.398], [10.048, 2.26, 20.58], [10.11, 8.796, 17.077], [6.638, 8.748, 24.352], [8.385, 2.206, 23.982], [4.886, 11.233, 22.595], [3.135, 4.866, 22.882], [10.158, 4.74, 20.745], [3.894, 3.846, 18.173], [8.676, 2.178, 18.471], [4.364, 4.94, 15.644], [6.635, 10.12, 22.88], [10.134, 10.122, 22.868], [10.159, 0.81, 19.2], [10.246, 6.044, 19.037], [5.055, 9.775, 18.464], [4.886, 7.452, 23.979], [3.129, 8.751, 24.349], [10.128, 3.502, 24.36], [8.381, 8.708, 22.389], [1.346, 8.494, 20.259], [1.029, 9.762, 18.664], [10.136, 6.313, 24.402], [4.885, 5.982, 22.589], [4.548, 1.571, 19.451], [10.136, 8.753, 24.339], [6.496, 11.079, 19.292], [4.882, 3.454, 22.399], [3.134, 10.119, 22.874], [6.774, 2.166, 20.45], [8.801, 7.51, 18.249], [8.396, 10.085, 18.963], [8.681, 4.846, 18.642], [8.441, 8.59, 20.289], [10.137, 1.058, 24.4], [6.636, 6.306, 24.402], [10.138, 9.95, 20.78], [2.69, 7.131, 19.861], [8.35, 3.411, 20.212], [3.131, 1.056, 24.403], [6.654, 9.731, 20.778], [8.385, 5.985, 22.587], [1.388, 8.707, 22.385], [6.632, 3.499, 24.353], [10.134, 4.87, 22.883], [6.294, 3.937, 18.316], [5.442, 8.674, 15.175], [10.33, 8.068, 11.502], [6.621, 0.487, 14.903], [5.491, 1.816, 11.972], [3.168, 4.251, 20.73], [7.173, 5.871, 16.36], [9.135, 0.641, 14.362], [6.616, 5.143, 13.421], [8.065, 7.452, 13.523], [9.728, 2.91, 15.767], [7.337, 9.346, 14.24], [8.709, 4.812, 14.878], [9.989, 10.893, 17.055], [2.84, 5.874, 17.551], [7.325, 6.218, 12.008], [1.138, 4.654, 18.642], [8.443, 1.621, 16.347], [7.17, 3.11, 15.799], [6.073, 9.786, 12.65], [5.101, 6.658, 18.181], [6.981, 6.008, 18.282], [8.243, 9.056, 15.967], [2.389, 6.846, 15.296], [4.289, 6.601, 14.105], [4.469, 1.729, 16.02], [3.096, 10.172, 16.939], [4.774, 8.051, 20.181]]}, "run_times": ["melt and quench of 2 cells with the learned potential PET-MAD, 64 runs (170 atoms): 2,102 to 7,234 s each on 4 vCPUs (AMD EPYC, Intel Xeon).", "r²SCAN relaxation, 128 runs (170 atoms): 391 to 4,549 s each on 16 vCPUs (AMD EPYC, Intel Xeon).", "HSE06 single point, 4 runs (170 atoms): 601 to 2,364 s each on 16 vCPUs (AMD EPYC, Intel Xeon)."]}